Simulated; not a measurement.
{"formula": "Cu(H2PO2)2", "space_group": "P2_1/c", "property": "refractive index and optical absorption", "method": {"name": "r²SCAN+rVV10 by independent particles, moved to HSE06's gap, without excitons, local fields, phonons or spin–orbit coupling", "program": "dft", "known_error": "We have no test on magnets, and in our tests on 54 other crystals with direct gaps over 1.2 eV, it missed the refractive index measured below the gap by 3% on average."}, "notes": ["The onsets share the error of HSE06's gap. In our tests on nine magnetic oxides of copper, HSE06's gap was always wider than the measured one, by 1.4 eV on average.", "Coordinates of k are in the reciprocal axes of the conventional cell.", "The remaining notes are on the crystal's structure and ground state.", "r²SCAN binds monovalent Cu in oxides too weakly against divalent Cu and the metal, by about 0.1 eV for each Cu atom in our test against measurement. So it makes Cu₂O unstable against CuO and Cu, though the real one is stable.", "Without a U, the gap in r²SCAN+rVV10 of a compound with moments on an open d shell can be several times too narrow.", "r²SCAN+rVV10 can choose the wrong magnetic order, or give one to a crystal that really has none."], "caution": "Some of these results are doubtful; see the notes after them.", "structure": {"cell": {"a": 7.049, "b": 5.26, "c": 6.147, "beta": 98.06}, "sites": [["Cu", "2a", 0, 0, 0], ["H", "4e", 0.3037, 0.083, 0.4605], ["H", "4e", 0.4357, 0.5196, 0.2988], ["P", "4e", 0.2655, 0.5442, 0.1506], ["O", "4e", 0.1023, 0.1024, 0.7317], ["O", "4e", 0.238, 0.6736, 0.6033]], "relaxed_in": "r²SCAN+rVV10", "starting_structure": "a measured one from the Crystallography Open Database"}, "values": {"refractive_index_at_long_wavelengths": 1.67, "electronic_permittivity": 2.79, "refractive_index_at_589_nm": 1.69, "refractive_index_at_589_nm_by_polarisation": {"at 47° from c": 1.66, "along b": 1.68, "at 39° from a": 1.73}, "birefringence_at_long_wavelengths": 0.067, "birefringence_at_589_nm": 0.073, "abbe_number": 50, "onset_of_direct_absorption_at_1_per_μm_eV": 4.67, "onset_above_band_gap_eV": 0.46, "onset_of_direct_absorption_at_10_per_μm_eV": 4.73, "direct_absorption_at_589_nm_per_μm": 0, "efficiency_of_an_ideal_solar_cell_0.5_μm_thick_by_direct_absorption_percent": 0.0}, "ground_state": {"method": "r²SCAN+rVV10", "program": "dft", "energy_above_hull_meV_per_atom": 176, "magnetic_order": "ferromagnetic", "kind_of_order_is_decided_in_this_method": false}, "notes_on_the_results": {"notes": ["Every transition is moved up by 2.81 eV, which makes the least direct gap 4.67 eV, as in HSE06. The band gap in HSE06 is 4.21 eV, and without a phonon or the flip of a spin nothing is absorbed between the two.", "The transition across r²SCAN+rVV10's least direct gap, at a point near k = (0.36, 0.29, 0.1), is weak: its Kane energy 2|p|²/m is 0.05 eV, as a mean over polarisations. No transition at that point up to 3.0 eV higher has a mean Kane energy of 1 eV. But absorption is strong just above that gap, so the transition across the least direct gap doesn't describe the edge.", "Some polarisation reaches 1 per μm at 4.67 eV, and at 4.88 eV all of them do, a spread of 0.20 eV. The first polarisation lies along b and the last at 24° from a, 90° apart.", "Up to 12 eV, the mean ε₂, smoothed by 0.1 eV, has 5 peaks, of which the lowest in energy and the most prominent are 0.78 at 4.8 eV, 0.81 at 6.1 eV, 0.64 at 7.2 eV and 1.0 at 7.9 eV.", "The shift exceeds the gap that it corrects, so the strength of the absorption near the edge is uncertain. Where that absorption is strong, the index is uncertain too, even at long wavelengths. In a magnet one shift for all transitions is crude, and those within an ion's own shell, which colour many such crystals, are missing. Local fields would lower the index and the absorption most for light polarised perpendicular to its layers. In our tests on four layered semiconductors, that index less the one within the layers was 0.2 to 0.6 too high, so a large birefringence may be half the real one, and a small one many times too small or of the wrong sign.", "The remaining notes are on the crystal's structure and ground state.", "The magnetic order is undecided, since the lowest states are too close to rank with confidence."]}, "run_times": {"this_property": ["HSE06 single point with band energies (22 atoms, 36 k-points, bands at 10 k-points, spin-polarised): 37 s on 16 vCPUs (AMD EPYC).", "r²SCAN+rVV10 single point with independent-particle optics (22 atoms, 200 k-points, 100-point k-mesh for the optics, 113 bands, k·p interpolation between the k-points, spin-polarised): 61 s on 16 vCPUs (Intel Xeon).", "r²SCAN+rVV10 single point with independent-particle optics (22 atoms, 200 k-points, 1 k-point for the optics, 30 empty bands, spin-polarised): 65 s on 16 vCPUs (Intel Xeon).", "Together these used 43 vCPU-minutes."]}}